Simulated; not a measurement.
{"formula": "LaTiPO", "space_group": "P4/nmm", "property": "relaxed structure and formation energy", "method": {"name": "r²SCAN", "program": "dft", "known_error": "On compounds other than oxides and halides in our tests, it missed measured formation enthalpies by 0.06 eV per atom and volumes by 1.6% on average. Its competing phases and elements may have used any of our builds. Put on one zero, their energies agreed within 0.13 meV per atom in nine of ten, but about one magnetic run in fifty ended in another state."}, "notes": ["A learned potential took the relaxation's first steps, and DFT finished it. No distortion of lower symmetry was looked for, except any that an order of spins or orbitals brings, so the crystal may be unstable against one.", "The hull is built from a list of measured and predicted phases of these elements, in the same method. Most of those were relaxed by a learned potential and then loosely by DFT, which in a few left the potential's cell as it was.", "In our tests the cohesive energies of 22 transition metals missed by 0.4 eV per atom on average, and a compound carries its elements' errors in proportion.", "The states at the Fermi level are averaged over about 0.1 eV.", "Our list of phases has no other structure of this formula, so none was compared."], "values": {"formation_energy_eV_per_atom": -2.319, "energy_above_hull_meV_per_atom": 53, "cohesive_energy_eV_per_atom": 6.03, "band_gap_eV": 0.0, "states_at_fermi_level_per_eV_per_atom": 0.48, "unenhanced_sommerfeld_coefficient_mJ_per_K2_per_mol_of_atoms": 1.13, "density_g_per_cm3": 5.14, "volume_Å3_per_atom": 18.88, "magnetic_order": "none", "list_of_orders": [{"order": "parallel spins", "energy_meV_per_magnetic_atom": -2.7}, {"order": "no moments", "energy_meV_per_magnetic_atom": 0}], "dimensions_of_bonding": 3, "is_polar": false, "nearest_neighbours_Å": {"La–O": 2.38, "Ti–P": 2.47}, "neighbours": {"La": "4 O at 2.38 Å and 4 P at 3.47 Å", "Ti": "4 P at 2.47 Å and 4 Ti at 2.90 Å [TiP₄ tetrahedron]", "P": "4 Ti at 2.47 Å and 4 La at 3.47 Å", "O": "4 La at 2.38 Å"}, "shortest_distances_of_other_pairs_Å": {"La–La": 3.77, "La–Ti": 3.88}, "lowest_mixture_of_other_formulas": [{"formula": "Ti7P4", "space_group": "C2/m", "share_of_atoms": 0.344, "formation_energy_eV_per_atom": -1.225, "structure_is_from": "the Materials Project"}, {"formula": "LaP", "space_group": "Fm-3m", "share_of_atoms": 0.25, "formation_energy_eV_per_atom": -1.823, "structure_is_from": "the Materials Project"}, {"formula": "La2TiO5", "space_group": "Pnma", "share_of_atoms": 0.25, "formation_energy_eV_per_atom": -3.678, "structure_is_from": "the Materials Project"}, {"formula": "La2O3", "space_group": "P-3m1", "share_of_atoms": 0.156, "formation_energy_eV_per_atom": -3.683, "structure_is_from": "the Materials Project"}], "energy_above_that_mixture_meV_per_atom": 53}, "structure": {"origin_choice": 2, "cell": {"a": 4.1, "c": 8.984}, "sites": [["La", "2c", 0.25, 0.25, 0.3661], ["Ti", "2a", 0.75, 0.25, 0], ["P", "2c", 0.25, 0.25, 0.8458], ["O", "2b", 0.75, 0.25, 0.5]], "relaxed_in": "r²SCAN", "before_relaxation": {"source": "a calculated one from the Open Quantum Materials Database", "space_group": "P4/nmm", "origin_choice": 2, "cell": {"a": 4.087, "c": 8.931}, "sites": [["La", "2c", 0.25, 0.25, 0.365], ["Ti", "2a", 0.75, 0.25, 0], ["P", "2c", 0.25, 0.25, 0.8427], ["O", "2b", 0.75, 0.25, 0.5]]}}, "notes_on_the_results": {"notes": ["Through its 4 P and 4 O, La shares faces with 4 La, edges with 4 La and 4 Ti, and corners with 4 La and 8 Ti. Through its 4 P, Ti shares edges with 4 La and 4 Ti, and corners with 8 La and 4 Ti (Ti–P–Ti 112°).", "The formation energy is relative to double hcp La, ω-Ti (lower in r²SCAN than its usual form), black P (measured enthalpies usually start from red P or else from white P, which lies higher) and O₂ molecules.", "This is the lowest state found from seven collinear starts. The list's distances and energies, per Ti, are from rougher runs with fewer k-points, on the structure relaxed from parallel spins. With the two compared states relaxed and with the full k-points, the lowest of them loses its moments."]}, "run_times": {"relaxation_and_ground_state": ["The learned potential PET-MAD, first guess at the structure, which DFT may not use (8 atoms): 10 s on 4 vCPUs (AMD EPYC).", "r²SCAN single point, 13 runs: from 7 s (8 atoms, 216 k-points, light settings) to 47 s (8 atoms, 576 k-points, spin-polarised) on 4 vCPUs (AMD EPYC), summing to 4.7 min.", "r²SCAN single point, 2 runs (16 atoms, spin-polarised, light settings): 8 s (100 k-points) and 9 s (108 k-points) on 16 vCPUs (AMD EPYC).", "r²SCAN relaxation, 3 runs (8 atoms): from 12 s (256 k-points, spin-polarised, 5 steps) to 14 s (256 k-points, spin-polarised, 6 steps) on 16 vCPUs (AMD EPYC), summing to 38 s.", "r²SCAN single point with band energies (8 atoms, 294 k-points, bands at 148 k-points): 18 s on 4 vCPUs (AMD EPYC).", "Together these used 35 vCPU-minutes."]}}